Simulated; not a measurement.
{"formula": "Y4CuSe3", "space_group": "I4/mmm", "property": "Bader charges", "method": {"name": "r²SCAN, with Bader's analysis of the density", "program": "our DFT code", "known_error": "In our tests on over 100 crystals, our DFT code's and VASP's mean charges of an element differed by 0.01 e in the median, and by about 0.3 e at most, in perchlorates, where our DFT code's match a calculation with all the electrons."}, "notes": ["Sites are numbered by element in the order of the structure's list, and are given only where an element's atoms differ by 0.05 e or more.", "A Bader charge is not an oxidation state: in a salt it's usually smaller, and in an alloy it also counts how the atoms share the space.", "Our own script averages the atoms' charges, and gives any maximum of the density on a bond between two like atoms of a non-metal or metalloid to those atoms.", "Electrons between the atoms, as in an electride, count as an atom's unless the density has a maximum there."], "caution": "The crystal's structure or ground state is in some doubt; see the notes after the results.", "values": {"mean_charges_e": {"Y": 1.67, "Cu": -1.91, "Se": -1.59}, "charges_of_unlike_sites_e": {"Y1": 1.64, "Y2": 1.71}, "mean_basin_volumes_Å3": {"Y": 16.4, "Cu": 31.2, "Se": 31.3}}, "structure": {"cell": {"a": 5.766, "c": 11.482}, "sites": [["Y", "4c", 0, 0.5, 0], ["Y", "4e", 0, 0, 0.2444], ["Cu", "2a", 0, 0, 0], ["Se", "2b", 0, 0, 0.5], ["Se", "4d", 0, 0.5, 0.25]], "relaxed_in": "r²SCAN", "starting_structure": "a calculated one, made by putting other elements into a structure from the Materials Project or the Crystallography Open Database and relaxing it with the learned potential PET-OMat"}, "ground_state": {"method": "r²SCAN", "program": "our DFT code", "energy_above_hull_meV_per_atom": 50, "magnetic_order": "none"}, "notes_on_the_results": {"notes": ["The remaining notes are on the crystal's structure and ground state.", "Another structure of this formula, one from Alexandria in space group Cmmm, lies 20 meV per atom below the crystal."]}, "run_times": {"this_property": ["Our DFT code, r²SCAN single point with Bader charges (8 atoms, 432 k-points): 31 s on 4 vCPUs (Intel Xeon)."]}}